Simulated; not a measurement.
{"formula": "MgGaSn4", "space_group": "P2_1/c", "property": "optical response and colour of a metal", "method": {"name": "r²SCAN", "program": "dft", "known_error": "In our tests on 21 metals, its reflectance near 633 nm missed the measured one by 4 percentage points in the median, but by 19 to 28 in copper, TiN and AuAl₂, and in an earlier test by 38 in VN."}, "notes": ["The spectrum is that of independent particles, without local fields or spin–orbit coupling. The free electrons' damping isn't calculated, but taken as 0.1 eV. The transitions between bands are smeared by 0.1 eV, and their lifetimes, which would smooth peaks and dips, are left out.", "A reflectance is a flat surface's at normal incidence, and the colour is that of its mirror reflection in daylight. They and ε are means over polarisations. The film is free-standing and has that mean ε, and the sunlight is AM1.5G. The sphere is far smaller than the wavelength, and a value for a range is a mean over photon energy.", "The lowest plasmon is taken as the first energy at which ε₁ rises through zero with an ε₂ under 2, or under 5 if that zero is sharp. The strongest peak of energy loss can lie far higher. Over 8 eV ε₁ often grazes zero, so the plasmon can be many eV wide, and another zero could have counted. Its energy hasn't been tested against measurement.", "The remaining notes are on the crystal's structure and ground state.", "r²SCAN puts grey tin, the reference for Sn, about 0.1 eV per atom too far below white tin, the metal (against the real difference in Mehl et al., arXiv:2010.07168). So a metal's formation energy can be about 0.1 eV too high for each Sn atom, as our fit to measured intermetallics also finds, with a wide scatter. That changes its energy above the hull only where elemental Sn is a competing phase."], "caution": "The crystal's structure or ground state is in some doubt; see the notes after the results.", "values": {"unscreened_plasma_energy_of_free_electrons_eV": 5.9, "least_unscreened_plasma_energy_over_polarisations_eV": 4.88, "polarisation_of_plasmon_and_onset": "in the direction in which the crystal conducts best", "lowest_plasmon_eV": 13.3, "interband_onset_eV": null, "reflectance_percent": {"450 nm": 82, "550 nm": 82, "633 nm": 82, "650 nm": 82}, "permittivity_at_633_nm": {"ε1": -35, "ε2": 28}, "interband_ε2": {"0.5 eV": 212, "0.75 eV": 120, "1 eV": 86, "1.25 eV": 61, "1.5 eV": 47, "2 eV": 26, "3 eV": 9.8, "5 eV": 2.4}, "plasmonic_quality_−ε1/ε2_at_633_nm": 1.2, "colour_CIELAB": {"L*": 93, "a*": 0, "b*": 0, "C*": 0}, "sunlight_absorbed_by_an_opaque_piece_percent": 17, "daylight_through_a_10_nm_film_percent": 12, "width_of_hyperbolic_range_eV": 0.0, "absorption_of_a_small_sphere_in_water_um2_per_um3": {"400 to 700 nm": 6.0, "700 to 1350 nm": 1.6}, "mean_interband_ε2_from_800_to_2500_nm": 95}, "structure": {"cell": {"a": 6.497, "b": 8.579, "c": 5.879, "beta": 112.27}, "sites": [["Mg", "2a", 0, 0, 0], ["Ga", "2b", 0.5, 0, 0], ["Sn", "4e", 0.1106, 0.1555, 0.578], ["Sn", "4e", 0.4011, 0.6642, -0.1228]], "relaxed_in": "r²SCAN", "starting_structure": "a calculated one from the Alexandria database"}, "ground_state": {"method": "r²SCAN", "program": "dft", "energy_above_hull_meV_per_atom": 207, "magnetic_order": "none"}, "notes_on_the_results": {"notes": ["The free electrons' plasma energy is 5.90 eV (7.0 at 5° from c, 5.6 along b and 4.9 nearly perpendicular to the bc plane). The plasmon is given for light polarised in the direction in which the crystal conducts best. With the transitions between bands, the lowest plasmon lies at 13.30 eV, where that polarisation's ε₁ rises through zero and ε₂, with the free electrons' part, is 0.14.", "For light polarised in the direction in which the crystal conducts best, the ε₂ of the transitions between bands is already over 1 at 0.3 eV, the lowest energy that is looked at, so no onset is given. A clear window, in which it stays under 1 just above the plasmon, is looked for only where the plasmon lies under 5 eV.", "At 633 nm, depending on the polarisation, the reflectance runs from 80 to 86%, a contrast of 7 points by the unrounded values.", "The absorption of a small sphere of it in water has no strong, clear peak between 0.5 and 5 eV, but rises to 71 μm² per μm³ by 5 eV. The sphere's plasmon needs ε₁ near −3.5 and a small ε₂.", "The remaining notes are on the crystal's structure and ground state.", "The crystal's relaxation moved far from the starting structure."]}, "run_times": {"this_property": ["r²SCAN single point with independent-particle optics (12 atoms, 210 k-points, 105-point k-mesh for the optics, 165 bands, k·p interpolation between the k-points): 66 s on 16 vCPUs (AMD EPYC)."]}}